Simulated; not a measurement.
{"property": "hyperfine couplings of a paramagnetic defect, as ESR and ENDOR would see them", "host": "hafnon, HfSiO₄", "formula": "HfSiO4", "defect": "Ti on a site of Hf next to Y on a site of Hf", "symbol": "Ti_Hf–Y_Hf", "charge": 1, "spin_S": "1", "method": "Every coupling is calculated by DFT, and not measured, in the plane-wave PAW program VASP 6.6.1 (a patched build), with the tensors as in Szász, Hornos, Marsman and Gali (Phys. Rev. B 88, 075202). Each is under its method's name: the screened hybrid HSE06; DD-PBE0, an unscreened hybrid with a share of 1/ε∞ = 0.269 of exact exchange (with ε∞ from r²SCAN in our DFT code); the meta-GGA r²SCAN; or the GGA PBEsol. With less exact exchange a trapped carrier tends to spread further. The cell has 180 sites, on r²SCAN's lattice from our DFT code, with the Γ point alone, a cutoff of 400 eV and the PAW files Hf_sv, O, Si_GW, Ti_sv and Y_sv. The starting structure and the spin came from an earlier search over sites, shapes and spins, in r²SCAN and HSE06 in our DFT code. HSE06 relaxed it at that spin, aiming at forces under 0.05 eV/Å. Each method was then made self-consistent at that one structure and spin, from HSE06's orbitals. The contact term includes VASP's perturbative term for the core's polarisation at O and Ti, which VASP finds with a GGA's potential in every method. It leaves out the frozen core's polarisation at Hf, Si and Y. No quadrupole coupling is given for Hf, as the field gradient there depends too much on the PAW file or on spin–orbit coupling. No zero-field splitting is given, since this method can't give one for spins on heavier atoms or on separate anions. The calculation is scalar-relativistic, with no spin–orbit coupling, and so has no g shift and no orbital term. It has no vibrations either. Nuclear spins, moments and abundances are from EasySpin's table, after Stone (IAEA INDC(NDS)-0658 and 0650).", "lab_check": "For nuclei other than transition-metal guests' own, the method passed its check against 73 measured couplings of 45 centres: HSE06's median error in a coupling's size was 7%, with 65 within 30%. DD-PBE0's was 7%, r²SCAN's 10% and PBEsol's 19%. HSE06's median error in 16 measured quadrupole couplings' sizes was 8%, and 58 of 71 centres had the point group of their source's model. Signs weren't checked, and many of the measured values were read from abstracts or from others' tables. Another 8 measured centres have no finished calculation.", "known_error": "In tests in HSE06 on a few centres, the largest coupling of the atom with the most spin changed by up to 7% in a cell twice as large (5 centres, in SiC, AlN, Si₃N₄ and HfO₂), by up to 3% with a higher cutoff and finer grids (9 centres), and by under 1% when relaxed further (10). In the first two of those tests, weaker couplings changed by up to 11% and 6%. All of those were at the Γ point. For five more centres in smaller cells of InGaZnO₄, In₂O₃ and ZnO, three of them at a mean-value point, the higher cutoff and finer grids changed none by over 4%. In narrower gaps the spin reaches further, and the errors are larger: for Se⁺ in Si, in PBEsol, 512 sites on a mesh changed the nearest Si's coupling by about 20%, and a weaker one by over a factor of two. Each PAW file was tested on a few small radicals or free ions, against all-electron X2C in PySCF in the same functional, with the coupling's operator by our own code. Each isotope below has VASP's error in a for the worst test with s-like spin, and for the worst with pure p or d spin, whose a comes from polarisation alone, where there was such a test. Those errors are percentages of the all-electron HSE06 value, and a positive one lies on the side away from zero. With p or d spin, much of r²SCAN's and PBEsol's difference from HSE06 in a is this error in the core's treatment, so b and the atoms' spins compare the functionals more fairly. The field gradients weren't tested in that way. Quadrupole couplings of B, Zn, Ga, Ge and In may be somewhat off. Searching 61 defects again, with three times the random moves, found a lower state at 7 of their 183 stable charges (4%).", "definitions": "Couplings are for H = S·A·I, with the state's whole spin S, and include the sign of the isotope's magnetic moment. The isotropic part a is the contact term. The axial part b is half of the dipolar principal value of largest size, so an axial tensor has a + 2b along its axis and a − b across it. At g = 2, 28.0 MHz splits a line by 1 mT. Vzz is the electric field gradient's principal value of largest size, and η is |Vxx − Vyy|/|Vzz|. In the methods other than HSE06, b and Vzz are from the principal values whose axes lie nearest to HSE06's. An atom's spin is the net spin, in electrons, of all the space that is nearer to it than to any other atom, so a vacancy's is shared among its neighbours. The parts by angular momentum are those within its PAW sphere, which misses much of a diffuse orbital and can take in some of a neighbour's. Places are in Å from the defect's middle. They and the axes are in the Cartesian frame of the primitive cell below. A small v is a vacancy.", "structure_in_HSE06": {"in_words": "One Ti lies on an 8-fold site of Hf, with 7 O at 1.90 to 2.12 Å. One Y lies on an 8-fold site of Hf, with 8 O at 2.21 to 2.46 Å. Those two atoms are 3.63 Å apart.", "atoms_as_element_x_y_z_spin": ["Ti -1.59 0.06 0.87 -0.02", "Y 1.59 -0.06 -0.87 0.00", "O 0.28 -0.03 1.17 0.00", "O -1.68 1.94 0.26 0.01", "O -1.69 1.14 2.56 0.00", "O -3.66 -0.04 1.00 0.01", "O -1.69 -1.83 -0.02 0.56", "O -1.69 -1.27 2.51 0.01", "O -0.86 -0.17 -1.11 0.42", "O 1.57 -2.23 -0.46 0.00", "O 3.77 -0.05 -1.24 0.00", "O 1.58 2.11 -0.46 0.00", "O 2.81 -0.06 1.13 0.00", "O 1.55 1.19 -2.85 0.00", "O 1.56 -1.31 -2.85 0.00", "Si -1.68 -0.09 3.65 0.00", "O -3.24 0.21 -1.67 0.52", "O -4.93 1.12 -2.78 0.41"]}, "spin_on_all_atoms_by_element": {"HSE06": {"Hf": -0.02, "O": 2.05, "Si": -0.01, "Ti": -0.02, "Y": 0.0}, "DD-PBE0": {"Hf": -0.02, "O": 2.05, "Si": -0.01, "Ti": -0.02, "Y": 0.0}, "r²SCAN": {"Hf": -0.02, "O": 2.06, "Si": -0.02, "Ti": -0.02, "Y": 0.0}, "PBEsol": {"Hf": -0.01, "O": 2.03, "Si": -0.01, "Ti": -0.02, "Y": 0.0}}, "isotopes": {"⁴⁷Ti": {"I": "5/2", "γ/2π_MHz/T": -2.404, "Q_barn": 0.302, "natural_abundance_percent": 7.44, "tests_on_radicals": {"with pure d spin": {"all_electron_a_in_HSE06_MHz": 54.8, "VASP's_error_percent": {"HSE06": 21, "r²SCAN": -7}}, "with s-like spin": {"all_electron_a_in_HSE06_MHz": -40.1, "VASP's_error_percent": {"HSE06": -18, "r²SCAN": 28, "PBEsol": -20}}, "VASP's_error_in_b_in_HSE06_percent": 6}}, "⁸⁹Y": {"I": "1/2", "γ/2π_MHz/T": -2.095, "natural_abundance_percent": 100.0, "tests_on_radicals": {"with pure d spin": "none", "with s-like spin": {"all_electron_a_in_HSE06_MHz": -782, "VASP's_error_percent": {"HSE06": 3, "r²SCAN": 4, "PBEsol": 3}}, "VASP's_error_in_b_in_HSE06_percent": 8}}, "¹⁷O": {"I": "5/2", "γ/2π_MHz/T": -5.774, "Q_barn": -0.0256, "natural_abundance_percent": 0.038, "tests_on_radicals": {"with s-like spin": {"all_electron_a_in_HSE06_MHz": -275, "VASP's_error_percent": {"HSE06": 3, "r²SCAN": 15, "PBEsol": 6}}, "with pure p spin": {"all_electron_a_in_HSE06_MHz": -58.8, "VASP's_error_percent": {"HSE06": 5, "r²SCAN": 69, "PBEsol": 19}}, "VASP's_error_in_b_in_HSE06_percent": 2}}, "²⁹Si": {"I": "1/2", "γ/2π_MHz/T": -8.465, "natural_abundance_percent": 4.6832, "tests_on_radicals": {"with s-like spin": {"all_electron_a_in_HSE06_MHz": -416, "VASP's_error_percent": {"HSE06": 1, "r²SCAN": -5, "PBEsol": 2}}, "with pure p spin": {"all_electron_a_in_HSE06_MHz": -145, "VASP's_error_percent": {"HSE06": 3, "r²SCAN": -15, "PBEsol": 8}}, "VASP's_error_in_b_in_HSE06_percent": -1}}, "¹⁷⁷Hf": {"I": "7/2", "γ/2π_MHz/T": 1.728, "Q_barn": 3.37, "natural_abundance_percent": 18.6, "tests_on_radicals": {"with pure d spin": "none", "with s-like spin": {"all_electron_a_in_HSE06_MHz": 511, "VASP's_error_percent": {"HSE06": 10, "r²SCAN": 10, "PBEsol": 12}}, "VASP's_error_in_b_in_HSE06_percent": -7}}}, "about_the_shells": "No symmetry was imposed on the runs. The approximate point group has those of the crystal's operations that keep the nearby atoms within 0.07 Å (0.2 Å in a flexible network, if its bonds match), and the main spins and their couplings within 15%, in HSE06 or on a mesh if one was run. Spins and tensors are averaged over it, since the supercell and its k-point often have less symmetry than the defect. Where they split like nuclei by more than that, the group found is too low. A shell is the nuclei of one element that lie about as far from the defect's middle and whose principal values match within about 5% of the largest, by symmetry or by chance. Its values are their mean, and its place, neighbours and axis are those of one of them. Only the defect's own atoms, those with the most spin and the most strongly coupled are given, and none that lies nearly as close to the defect's image in the next cell. The values are for one frozen structure, whose spin can be gathered on fewer atoms than ESR finds. A real centre that hops or tunnels between like distortions shows their average, and one on another of the host's sites may differ.", "approximate_point_group": "C1", "shells": [{"nucleus": "⁴⁷Ti", "count": 1, "role": "the defect's own", "place_Å": "-1.59 0.06 0.87", "from_the_nearest_atom_with_the_most_spin_Å": 2.09, "neighbours": "7 O at 1.90 to 2.12 Å", "spin_on_each_atom": {"HSE06": -0.023, "DD-PBE0": -0.023, "r²SCAN": -0.022, "PBEsol": -0.019}, "spin_in_its_sphere_in_HSE06": {"s": -0.002, "p": -0.002, "d": -0.02}, "isotropic_a_MHz": {"HSE06": 2.12, "DD-PBE0": 2.16, "r²SCAN": 2.54, "PBEsol": 1.39}, "core's_part_of_a_in_HSE06_MHz": -0.51, "axial_b_MHz": {"HSE06": 0.08, "DD-PBE0": 0.08, "r²SCAN": 0.08, "PBEsol": 0.04}, "principal_values_in_HSE06_MHz": [2.28, 2.09, 2.0], "axis_of_b_in_HSE06": "-0.19 0.43 0.88", "quadrupole_coupling_eQVzz/h_MHz": {"HSE06": 16.9, "DD-PBE0": 16.8, "r²SCAN": 18.1, "PBEsol": 17.4}, "η_in_HSE06": 0.74}, {"nucleus": "⁸⁹Y", "count": 1, "role": "the defect's own", "place_Å": "1.59 -0.06 -0.87", "from_the_nearest_atom_with_the_most_spin_Å": 3.82, "neighbours": "8 O at 2.21 to 2.46 Å", "spin_on_each_atom": {"HSE06": 0.001, "DD-PBE0": 0.001, "r²SCAN": 0.001, "PBEsol": 0.001}, "spin_in_its_sphere_in_HSE06": {"p": 0.001}, "isotropic_a_MHz": {"HSE06": 0.08, "DD-PBE0": 0.14, "r²SCAN": 0.14, "PBEsol": 0.11}, "axial_b_MHz": {"HSE06": -0.24, "DD-PBE0": -0.24, "r²SCAN": -0.29, "PBEsol": -0.32}, "principal_values_in_HSE06_MHz": [-0.41, 0.34, 0.3], "axis_of_b_in_HSE06": "0.99 -0.11 0.12"}, {"nucleus": "¹⁷O", "count": 1, "role": "the one with the most spin in HSE06", "place_Å": "-1.69 -1.83 -0.02", "neighbours": "1 Si at 1.69 Å, 1 Ti at 2.09 Å and 1 Hf at 2.76 Å", "spin_on_each_atom": {"HSE06": 0.563, "DD-PBE0": 0.57, "r²SCAN": 0.522, "PBEsol": 0.458}, "spin_in_its_sphere_in_HSE06": {"s": 0.013, "p": 0.477}, "isotropic_a_MHz": {"HSE06": -37.6, "DD-PBE0": -38.3, "r²SCAN": -49.3, "PBEsol": -24.3}, "core's_part_of_a_in_HSE06_MHz": 38.5, "axial_b_MHz": {"HSE06": -44.9, "DD-PBE0": -45.6, "r²SCAN": -41.6, "PBEsol": -35.0}, "principal_values_in_HSE06_MHz": [-128, 7.81, 6.8], "axis_of_b_in_HSE06": "-0.45 -0.57 0.68", "quadrupole_coupling_eQVzz/h_MHz": {"HSE06": -8.64, "DD-PBE0": -8.81, "r²SCAN": -7.59, "PBEsol": -6.09}, "η_in_HSE06": 0.99}, {"nucleus": "¹⁷O", "count": 1, "place_Å": "-3.24 0.21 -1.67", "from_the_nearest_atom_with_the_most_spin_Å": 3.04, "neighbours": "1 Si at 1.63 Å and 1 Hf at 2.07 Å", "spin_on_each_atom": {"HSE06": 0.522, "DD-PBE0": 0.528, "r²SCAN": 0.485, "PBEsol": 0.439}, "spin_in_its_sphere_in_HSE06": {"s": 0.012, "p": 0.447}, "isotropic_a_MHz": {"HSE06": -34.2, "DD-PBE0": -34.8, "r²SCAN": -44.1, "PBEsol": -20.8}, "core's_part_of_a_in_HSE06_MHz": 36.1, "axial_b_MHz": {"HSE06": -43.0, "DD-PBE0": -43.5, "r²SCAN": -39.9, "PBEsol": -34.5}, "principal_values_in_HSE06_MHz": [-120, 9.13, 8.5], "axis_of_b_in_HSE06": "0.55 -0.43 0.72", "quadrupole_coupling_eQVzz/h_MHz": {"HSE06": -8.23, "DD-PBE0": -8.39, "r²SCAN": -7.23, "PBEsol": -5.96}, "η_in_HSE06": 0.86}, {"nucleus": "¹⁷O", "count": 1, "place_Å": "-4.93 1.12 -2.78", "from_the_nearest_atom_with_the_most_spin_Å": 5.17, "neighbours": "1 Si at 1.66 Å and 2 Hf at 2.20 to 2.31 Å", "spin_on_each_atom": {"HSE06": 0.408, "DD-PBE0": 0.408, "r²SCAN": 0.39, "PBEsol": 0.363}, "spin_in_its_sphere_in_HSE06": {"s": 0.01, "p": 0.351}, "isotropic_a_MHz": {"HSE06": -30.8, "DD-PBE0": -31.4, "r²SCAN": -38.0, "PBEsol": -19.9}, "core's_part_of_a_in_HSE06_MHz": 28.6, "axial_b_MHz": {"HSE06": -33.9, "DD-PBE0": -34.0, "r²SCAN": -32.3, "PBEsol": -29.0}, "principal_values_in_HSE06_MHz": [-98.6, 3.5, 2.72], "axis_of_b_in_HSE06": "0.86 -0.30 0.40", "quadrupole_coupling_eQVzz/h_MHz": {"HSE06": -5.17, "DD-PBE0": -5.2, "r²SCAN": -4.7, "PBEsol": -3.98}, "η_in_HSE06": 0.91}, {"nucleus": "¹⁷O", "count": 1, "place_Å": "-0.86 -0.17 -1.11", "from_the_nearest_atom_with_the_most_spin_Å": 2.15, "neighbours": "1 Si at 1.65 Å, 1 Ti at 2.12 Å and 1 Y at 2.46 Å", "spin_on_each_atom": {"HSE06": 0.425, "DD-PBE0": 0.422, "r²SCAN": 0.426, "PBEsol": 0.412}, "spin_in_its_sphere_in_HSE06": {"s": 0.012, "p": 0.365}, "isotropic_a_MHz": {"HSE06": -38.3, "DD-PBE0": -39.0, "r²SCAN": -45.4, "PBEsol": -25.4}, "core's_part_of_a_in_HSE06_MHz": 29.9, "axial_b_MHz": {"HSE06": -30.1, "DD-PBE0": -30.1, "r²SCAN": -28.8, "PBEsol": -25.9}, "principal_values_in_HSE06_MHz": [-98.5, -13.3, -3.11], "axis_of_b_in_HSE06": "0.34 0.89 -0.30", "quadrupole_coupling_eQVzz/h_MHz": {"HSE06": -4.52, "DD-PBE0": -4.53, "r²SCAN": -4.15, "PBEsol": -3.51}, "η_in_HSE06": 0.89}, {"nucleus": "²⁹Si", "count": 1, "place_Å": "-1.82 -0.05 -2.44", "from_the_nearest_atom_with_the_most_spin_Å": 3.0, "neighbours": "4 O at 1.60 to 1.65 Å", "spin_on_each_atom": {"HSE06": -0.004, "DD-PBE0": -0.004, "r²SCAN": -0.006, "PBEsol": 0.0}, "spin_in_its_sphere_in_HSE06": {"s": -0.004, "p": -0.008, "d": 0.005}, "isotropic_a_MHz": {"HSE06": 17.8, "DD-PBE0": 18.0, "r²SCAN": 18.6, "PBEsol": 14.5}, "axial_b_MHz": {"HSE06": -0.45, "DD-PBE0": -0.46, "r²SCAN": -0.38, "PBEsol": -0.36}, "principal_values_in_HSE06_MHz": [18.7, 17.9, 16.9]}, {"nucleus": "¹⁷⁷Hf", "count": 1, "place_Å": "-5.10 -0.09 -0.81", "from_the_nearest_atom_with_the_most_spin_Å": 3.9, "neighbours": "8 O at 2.04 to 2.31 Å", "spin_on_each_atom": {"HSE06": -0.013, "DD-PBE0": -0.013, "r²SCAN": -0.012, "PBEsol": -0.009}, "spin_in_its_sphere_in_HSE06": {"p": -0.001, "d": -0.013}, "isotropic_a_MHz": {"HSE06": -8.13, "DD-PBE0": -8.31, "r²SCAN": -7.63, "PBEsol": -6.18}, "axial_b_MHz": {"HSE06": 0.32, "DD-PBE0": 0.34, "r²SCAN": 0.28, "PBEsol": 0.18}, "principal_values_in_HSE06_MHz": [-8.7, -8.2, -7.48], "axis_of_b_in_HSE06": "0.11 0.86 0.51"}], "agreement_between_methods": {"about": "Each is against HSE06. The overlap is 1 − Σ|s − s′|/Σ(|s| + |s′|) over all atoms, and is 1 where their spins are the same. The counts and the mean are over the shells above that have a principal value of 5 MHz or more in HSE06, and the mean is of the changes' sizes, in the principal value whose axis lies nearest to that of HSE06's largest. DD-PBE0 has nearly HSE06's share of exact exchange in this host, so their agreement is little test.", "DD-PBE0": {"overlap_of_the_atoms'_spins": 0.99, "shells_with_the_same_sign_of_a": "6 of 6", "same_strongest_shell": true, "mean_change_in_the_largest_principal_value_percent": 1}, "r²SCAN": {"overlap_of_the_atoms'_spins": 0.95, "shells_with_the_same_sign_of_a": "6 of 6", "same_strongest_shell": true, "mean_change_in_the_largest_principal_value_percent": 4}, "PBEsol": {"overlap_of_the_atoms'_spins": 0.88, "shells_with_the_same_sign_of_a": "6 of 6", "same_strongest_shell": true, "mean_change_in_the_largest_principal_value_percent": 23}}, "host_crystal": {"space_group": "I4_1/amd", "primitive_cell_Å": ["3.2906 3.2906 2.9854", "-3.2906 -3.2906 2.9854", "3.2906 -3.2906 -2.9854"], "supercell_matrix": [[3, 1, 1], [-1, 0, 2], [-2, -3, -2]], "nearest_image_Å": 13.7}, "run_times": ["a rough start in PBEsol or PBEsol+U, an HSE06 relaxation, and the couplings in HSE06 and then in the three other methods, in VASP (180 atoms): 21,211 s on 16 vCPUs (AMD EPYC)."]}